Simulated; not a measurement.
{"formula": "FeSb3(PO4)6", "space_group": "R3", "property": "band gap and magnetic moments under pressure", "method": {"name": "r²SCAN+U (U = 2.5 eV on Fe), from cells of slightly less and more volume with the shape and atoms relaxed, at 0 K", "program": "dft", "known_error": "In our tests of r²SCAN on nine mostly stiff crystals without moments, the gap's dE/d ln V was on average 1.0 eV from the measured one and its dE/dP 7 meV per GPa, though a soft crystal's error per GPa can be many times that, and those tests say nothing of a magnet's slopes."}, "notes": ["The slopes leave out spin–orbit coupling, which can change them.", "The remaining notes are on the crystal's structure and ground state.", "In our tests on oxides, the gap in r²SCAN with a U missed measured ones by 0.5 eV on average, and was about as often too wide as too narrow.", "r²SCAN+U can choose the wrong magnetic order, or give one to a crystal that really has none."], "caution": "Some of these results are doubtful; see the notes after them.", "values": {"gap_slope_with_pressure_meV_per_GPa": null, "gap_slope_with_log_volume_eV": null, "least_direct_gap_slope_with_log_volume_eV": null, "log_moment_slope_with_log_volume": 0.01, "hydrostatic_bulk_modulus_GPa": 67.7}, "structure": {"cell": {"a": 8.29, "c": 22.41}, "sites": [["Fe", "3a", 0, 0, -0.0006], ["Sb", "3a", 0, 0, 0.2087], ["Sb", "3a", 0, 0, 0.5079], ["Sb", "3a", 0, 0, 0.715], ["P", "9b", 0.0418, 0.6669, 0.2743], ["P", "9b", 0.0488, 0.3788, 0.7743], ["O", "9b", 0.0084, 0.2006, 0.0504], ["O", "9b", 0.0371, 0.8288, 0.9477], ["O", "9b", 0.0805, 0.8597, 0.5582], ["O", "9b", 0.0925, 0.8692, 0.2583], ["O", "9b", 0.1489, 0.6881, 0.3329], ["O", "9b", 0.1669, 0.4689, 0.4365], ["O", "9b", 0.193, 0.4421, 0.826], ["O", "9b", 0.1929, 0.4462, 0.1246]], "relaxed_in": "r²SCAN+U (U = 2.5 eV on Fe)", "starting_structure": "a calculated one from the Alexandria database"}, "ground_state": {"method": "r²SCAN+U", "program": "dft", "energy_above_hull_meV_per_atom": 0, "band_gap_eV": 3.49, "band_gap_with_spin_orbit_eV": 3.48, "magnetic_order": "ferromagnetic", "kind_of_order_is_decided_in_this_method": false}, "notes_on_the_results": {"notes": ["With 2% less and more volume (steps of 0.02 in ln V), and the shape and atoms relaxed, in the same magnetic order, the pressure changes by +1.40 and −1.31 GPa, which is a bulk modulus of 67.7 GPa. Each 1% of volume changes a by 0.37% and c by 0.27%.", "The r²SCAN+U gap changes by +23 meV when squeezed and by −79 meV when stretched. Those make no single slope. The squeezed side alone gives a dE/d ln V of −1.16 eV and the stretched side −3.93, and neither counts as a result.", "The least direct gap changes by +64 meV when squeezed and by −81 meV when stretched. Those make no single slope. The squeezed side alone gives a dE/d ln V of −3.20 eV and the stretched side −4.06, and neither counts as a result.", "The integral of the spin density's size, which is 0.15 μB per atom, changes by −0.02% when squeezed and by +0.02% when stretched, so d ln m/d ln V is 0.01. The net moment doesn't change.", "The remaining notes are on the crystal's structure and ground state.", "The magnetic order is undecided, since the lowest states are too close to rank with confidence. The spins lie 8.3 Å or more apart and hardly couple, so they would be paramagnetic at all but the lowest temperatures."]}, "run_times": {"this_property": ["r²SCAN+U relaxation in a fixed cell, 5 runs (34 atoms, 98 k-points, spin-polarised): from 53 s (4 steps) to 98 s (6 steps) on 16 vCPUs (AMD EPYC), summing to 6.3 min.", "r²SCAN+U single point with band energies, 3 runs (34 atoms, 98 k-points, spin-polarised): from 50 s (bands at 34 k-points) to 85 s (bands at 33 k-points) on 16 vCPUs (AMD EPYC), summing to 3.6 min.", "Together these used 2.7 vCPU-hours."]}}